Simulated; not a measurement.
{"material": "Zn(0001) on GaN(11−20) (wurtzite structure)", "family": "metal films on covalent crystals", "design": {"metal": "Zn(0001)", "substrate": "GaN(11-20)"}, "interface": "Zn(0001) on GaN(11−20) (wurtzite structure)", "metal_structure": "hcp", "model": "A clean film on a clean face, at 0 K. It is strained to a common cell with at least six of its atoms to a layer, and never to a smaller one or a multiple of that, even where the two lattices match, so it usually meets the face at many different sites. The work of adhesion is the work to part them, or twice the metal's surface energy if that is less. The contact angle follows from it by the Young–Dupré equation.", "method": "r²SCAN+rVV10 with PAW at 450 eV, in the DFT code. The learned potential PET-MAD searched for the face's reconstruction and the film's placing, and DFT relaxed the lowest that it found, with the ceramic's lower half held and the film's outer layers rigid. There is no dipole correction. Each material's crystal and surface energy, and an insulator's band edges, were calculated once beforehand, and aren't among this design's timed runs.", "check_against_measurements": {"summary": "This method failed its check. The work of adhesion was compared with published wetting, mostly read at second hand. Nearly all is of liquid drops, whose works were divided by 0.78, the median ratio of the liquids' measured tensions to the calculated surface energies. On 27 pairs, changes were 0.65 J/m² off, where 0.45 was allowed and predicting none gives 0.61, and the values were 0.7 J/m² too high on average, perhaps because the measured faces were oxidised. Changes of metal on one crystal were 0.44 off, against 0.70, and changes of crystal 0.92, against 0.36. The angle was not scored, and the height and the barrier are unchecked. Only six of the listed crystals were compared, and no film of Sb, Bi or a compound.", "properties": {}}, "work_of_adhesion_J_per_m2": 1.15, "work_to_part_J_per_m2": 1.15, "work_to_part_before_sides_relax_J_per_m2": 2.41, "work_to_part_by_PET_MAD_J_per_m2": 1.07, "given_back_as_sides_relax_J_per_m2": {"film": 0.83, "ceramic": 0.44}, "contact_angle_degrees": 10, "metal_surface_energy_J_per_m2": 0.58, "ceramic_surface_energy_mean_of_both_faces_J_per_m2": 2.18, "first_layer_above_highest_ceramic_atom_angstrom": 2.26, "first_layer_to_nearest_ceramic_atom": {"Zn–Ga": {"least_angstrom": 2.61, "mean_angstrom": 2.93, "film_atoms": 15, "film_atoms_near_the_least": 9, "near_means_within_angstrom": 0.35}, "Zn–N": {"least_angstrom": 1.99, "mean_angstrom": 2.83, "film_atoms": 15, "film_atoms_near_the_least": 6, "near_means_within_angstrom": 0.35}}, "in_the_top_angstrom_of_a_cell_of_the_bare_face": "2 N and 2 Ga", "area_angstrom2": 85.4, "film_principal_strains": [0.0156, -0.0555], "angle_as_laid_between_film_shortest_in_plane_bond_and_face_shortest_repeat_degrees": 16.9, "k_mesh": [4, 2, 1], "electron_barrier_with_HSE06_edges_eV": 1.08, "ceramic_HSE06_gap_on_its_mesh_eV": 3.25, "barrier_range_over_the_middle_atoms_eV": 0.13, "barrier_definition": "The bulk's HSE06 conduction edge, lined up on the electrostatic potential at the slab's middle atoms, less the slab's r²SCAN+rVV10 Fermi level. The range is the span of those atoms' line-ups. That span is between single sites of a thin, relaxed slab, and isn't the mean's error. In 173 test designs the innermost atoms alone moved the mean by at most about 0.25 eV.", "bulk_HSE06_and_r2SCAN_edges_seconds_on_16_CPUs": 12, "structure_relaxed_by_PET_MAD": {"cell_angstrom": [[-5.501, 5.173, 0.0], [-5.501, -10.345, 0.0], [0.0, 0.0, 28.866]], "elements": ["Ga", "Ga", "Ga", "Ga", "Ga", "Ga", "N", "N", "N", "N", "N", "N", "Ga", "Ga", "Ga", "N", "N", "N", "Ga", "Ga", "Ga", "N", "N", "N", "Ga", "Ga", "Ga", "Ga", "Ga", "Ga", "N", "N", "N", "N", "N", "N", "Ga", "Ga", "Ga", "Ga", "Ga", "Ga", "N", "N", "N", "N", "N", "N", "Ga", "Ga", "Ga", "Ga", "Ga", "Ga", "N", "N", "N", "N", "N", "N", "Ga", "Ga", "Ga", "N", "N", "N", "Ga", "Ga", "Ga", "N", "N", "N", "Zn", "Zn", "Zn", "Zn", "Zn", "Zn", "Zn", "Zn", "Zn", "Zn", "Zn", "Zn", "Zn", "Zn", "Zn", "Zn", "Zn", "Zn", "Zn", "Zn", "Zn", "Zn", "Zn", "Zn", "Zn", "Zn", "Zn", "Zn", "Zn", "Zn", "Zn", "Zn", "Zn", "Zn", "Zn", "Zn", "Zn", "Zn", "Zn", "Zn", "Zn", "Zn", "Zn", "Zn", "Zn", "Zn", "Zn", "Zn", "Zn", "Zn", "Zn", "Zn", "Zn", "Zn", "Zn", "Zn", "Zn", "Zn", "Zn", "Zn"], "positions_angstrom": [[-3.49, -5.296, 5.707], [-8.991, -5.296, 5.707], [-3.49, -0.123, 5.707], [-7.513, -2.71, 5.707], [-7.513, -7.882, 5.707], [-2.012, -2.71, 5.707], [-9.181, -1.934, 5.5], [-3.68, 3.239, 5.5], [-3.68, -1.934, 5.5], [-7.324, -4.52, 5.5], [-1.822, 0.653, 5.5], [-7.324, 0.653, 5.5], [-4.595, -7.758, 7.051], [-4.595, 2.587, 7.051], [-4.595, -2.586, 7.051], [-10.091, -4.531, 7.08], [-4.59, 0.642, 7.08], [-4.59, -4.531, 7.08], [-6.408, 0.001, 7.051], [-6.408, -5.172, 7.051], [-0.906, 0.001, 7.051], [-6.413, -1.944, 7.08], [-6.413, -7.117, 7.08], [-6.413, 3.228, 7.08], [-3.668, -5.181, 8.689], [-9.169, -5.181, 8.689], [-3.668, -0.008, 8.689], [-7.335, -2.595, 8.689], [-7.335, -7.767, 8.689], [-1.834, -2.595, 8.689], [-9.169, -1.957, 8.689], [-3.668, 3.215, 8.689], [-3.668, -1.957, 8.689], [-7.335, -4.544, 8.689], [-1.834, 0.629, 8.689], [-7.335, 0.629, 8.689], [-6.42, -0.014, 10.268], [-6.418, -5.178, 10.277], [-0.912, 0.0, 10.265], [-4.575, -7.767, 10.277], [-4.581, 2.58, 10.267], [-4.587, -2.592, 10.274], [-6.421, -1.965, 10.273], [-6.417, -7.128, 10.286], [-6.41, 3.224, 10.258], [-10.071, -4.545, 10.296], [-4.59, 0.632, 10.279], [-4.583, -4.547, 10.287], [-3.657, -5.183, 11.87], [-9.163, -5.17, 11.908], [-3.691, -0.006, 11.878], [-7.298, -2.594, 11.884], [-7.333, -7.763, 11.874], [-1.86, -2.592, 11.808], [-9.136, -1.962, 11.89], [-3.658, 3.235, 11.9], [-3.676, -1.951, 11.883], [-7.317, -4.552, 11.948], [-1.873, 0.646, 11.852], [-7.338, 0.637, 11.879], [-4.544, -7.798, 13.454], [-4.689, 2.604, 13.38], [-4.531, -2.6, 13.521], [-10.146, -4.546, 13.434], [-4.614, 0.705, 13.43], [-4.554, -4.554, 13.477], [-6.4, 0.007, 13.456], [-6.321, -5.263, 13.441], [-0.96, -0.002, 13.4], [-6.334, -1.911, 13.392], [-6.38, -7.171, 13.458], [-6.464, 3.258, 13.36], [-7.224, -2.198, 15.1], [-9.042, -0.069, 15.081], [-9.419, -2.388, 16.113], [-10.03, -5.043, 15.38], [-10.967, -7.533, 16.38], [-12.315, -9.802, 16.165], [-10.983, 1.407, 16.264], [-11.536, -1.085, 16.51], [-12.474, -3.061, 15.08], [-12.624, -5.413, 16.192], [-13.051, -7.701, 14.912], [-7.81, -4.438, 16.287], [-14.084, -1.722, 16.36], [-14.77, -4.416, 15.231], [-15.087, -6.868, 16.074], [-7.388, -0.455, 18.622], [-9.044, 1.272, 17.812], [-9.93, -1.202, 18.601], [-11.049, -3.59, 17.572], [-11.475, -5.914, 18.551], [-12.17, -8.412, 18.626], [-10.994, 3.054, 18.447], [-11.732, 0.585, 18.695], [-12.596, -1.845, 18.769], [-13.334, -4.233, 18.633], [-14.041, -6.648, 18.697], [-8.033, -2.846, 18.423], [-9.014, -5.17, 18.62], [-9.665, -7.701, 18.697], [-15.714, -4.874, 17.671], [-7.049, -1.9, 20.996], [-8.883, -0.176, 20.996], [-9.616, -2.59, 20.996], [-10.35, -5.004, 20.996], [-11.084, -7.418, 20.996], [-11.817, -9.831, 20.996], [-10.717, 1.549, 20.996], [-11.45, -0.865, 20.996], [-12.184, -3.279, 20.996], [-12.917, -5.693, 20.996], [-13.651, -8.107, 20.996], [-7.783, -4.314, 20.996], [-14.018, -1.555, 20.996], [-14.751, -3.969, 20.996], [-15.485, -6.383, 20.996], [-7.416, -0.521, 23.366], [-9.25, 1.204, 23.366], [-9.983, -1.21, 23.366], [-10.717, -3.624, 23.366], [-11.45, -6.038, 23.366], [-12.184, -8.452, 23.366], [-11.084, 2.928, 23.366], [-11.817, 0.514, 23.366], [-12.551, -1.9, 23.366], [-13.284, -4.314, 23.366], [-14.018, -6.728, 23.366], [-8.149, -2.934, 23.366], [-8.883, -5.348, 23.366], [-9.616, -7.762, 23.366], [-15.851, -5.004, 23.366]]}, "structure_relaxed_by_DFT": {"cell_angstrom": [[-5.501, 5.173, 0.0], [-5.501, -10.345, 0.0], [0.0, 0.0, 28.866]], "elements": ["Ga", "Ga", "Ga", "Ga", "Ga", "Ga", "N", "N", "N", "N", "N", "N", "Ga", "Ga", "Ga", "N", "N", "N", "Ga", "Ga", "Ga", "N", "N", "N", "Ga", "Ga", "Ga", "Ga", "Ga", "Ga", "N", "N", "N", "N", "N", "N", "Ga", "Ga", "Ga", "Ga", "Ga", "Ga", "N", "N", "N", "N", "N", "N", "Ga", "Ga", "Ga", "Ga", "Ga", "Ga", "N", "N", "N", "N", "N", "N", "Ga", "Ga", "Ga", "N", "N", "N", "Ga", "Ga", "Ga", "N", "N", "N", "Zn", "Zn", "Zn", "Zn", "Zn", "Zn", "Zn", "Zn", "Zn", "Zn", "Zn", "Zn", "Zn", "Zn", "Zn", "Zn", "Zn", "Zn", "Zn", "Zn", "Zn", "Zn", "Zn", "Zn", "Zn", "Zn", "Zn", "Zn", "Zn", "Zn", "Zn", "Zn", "Zn", "Zn", "Zn", "Zn", "Zn", "Zn", "Zn", "Zn", "Zn", "Zn", "Zn", "Zn", "Zn", "Zn", "Zn", "Zn", "Zn", "Zn", "Zn", "Zn", "Zn", "Zn", "Zn", "Zn", "Zn", "Zn", "Zn", "Zn"], "positions_angstrom": [[-3.49, -5.296, 5.707], [-8.991, -5.296, 5.707], [-3.49, -0.123, 5.707], [-7.513, -2.71, 5.707], [-7.513, -7.882, 5.707], [-2.012, -2.71, 5.707], [-9.181, -1.934, 5.5], [-3.68, 3.239, 5.5], [-3.68, -1.934, 5.5], [-7.324, -4.52, 5.5], [-1.822, 0.653, 5.5], [-7.324, 0.653, 5.5], [-4.595, -7.758, 7.051], [-4.595, 2.587, 7.051], [-4.595, -2.586, 7.051], [-10.091, -4.531, 7.08], [-4.59, 0.642, 7.08], [-4.59, -4.531, 7.08], [-6.408, 0.001, 7.051], [-6.408, -5.172, 7.051], [-0.906, 0.001, 7.051], [-6.413, -1.944, 7.08], [-6.413, -7.117, 7.08], [-6.413, 3.228, 7.08], [-3.668, -5.181, 8.689], [-9.169, -5.181, 8.689], [-3.668, -0.008, 8.689], [-7.335, -2.595, 8.689], [-7.335, -7.767, 8.689], [-1.834, -2.595, 8.689], [-9.169, -1.957, 8.689], [-3.668, 3.215, 8.689], [-3.668, -1.957, 8.689], [-7.335, -4.544, 8.689], [-1.834, 0.629, 8.689], [-7.335, 0.629, 8.689], [-6.424, -0.013, 10.274], [-6.419, -5.175, 10.286], [-0.912, 0.005, 10.271], [-4.573, -7.763, 10.284], [-4.582, 2.583, 10.267], [-4.59, -2.59, 10.277], [-6.421, -1.961, 10.263], [-6.412, -7.121, 10.268], [-6.405, 3.231, 10.24], [-10.075, -4.538, 10.279], [-4.598, 0.638, 10.263], [-4.585, -4.542, 10.276], [-3.66, -5.176, 11.874], [-9.162, -5.161, 11.9], [-3.696, 0.005, 11.873], [-7.294, -2.592, 11.891], [-7.333, -7.75, 11.866], [-1.861, -2.581, 11.796], [-9.13, -1.954, 11.876], [-3.658, 3.246, 11.876], [-3.672, -1.937, 11.855], [-7.316, -4.546, 11.934], [-1.883, 0.661, 11.829], [-7.342, 0.648, 11.867], [-4.541, -7.779, 13.459], [-4.703, 2.617, 13.354], [-4.501, -2.581, 13.523], [-10.151, -4.533, 13.403], [-4.62, 0.722, 13.411], [-4.546, -4.539, 13.468], [-6.406, 0.01, 13.455], [-6.332, -5.241, 13.467], [-0.98, 0.03, 13.409], [-6.315, -1.907, 13.376], [-6.384, -7.155, 13.43], [-6.468, 3.287, 13.327], [-7.102, -2.117, 15.19], [-9.116, -0.083, 15.116], [-9.436, -2.454, 15.99], [-10.032, -5.044, 15.364], [-11.03, -7.498, 16.376], [-12.318, -9.795, 16.079], [-10.968, 1.398, 16.28], [-11.532, -1.102, 16.457], [-12.46, -3.064, 15.045], [-12.598, -5.384, 16.179], [-13.08, -7.61, 14.894], [-7.803, -4.439, 16.19], [-14.09, -1.738, 16.297], [-14.788, -4.349, 15.236], [-15.192, -6.814, 15.995], [-7.358, -0.475, 18.578], [-9.013, 1.257, 17.752], [-9.95, -1.175, 18.564], [-10.999, -3.587, 17.583], [-11.479, -5.904, 18.579], [-12.17, -8.42, 18.629], [-10.988, 3.017, 18.461], [-11.806, 0.575, 18.635], [-12.609, -1.865, 18.694], [-13.357, -4.249, 18.586], [-14.044, -6.662, 18.605], [-8.109, -2.848, 18.377], [-8.994, -5.198, 18.591], [-9.67, -7.713, 18.618], [-15.774, -4.887, 17.625], [-7.044, -1.92, 20.903], [-8.878, -0.196, 20.903], [-9.611, -2.61, 20.903], [-10.345, -5.024, 20.903], [-11.078, -7.438, 20.903], [-11.812, -9.852, 20.903], [-10.711, 1.528, 20.903], [-11.445, -0.886, 20.903], [-12.178, -3.299, 20.903], [-12.912, -5.713, 20.903], [-13.646, -8.127, 20.903], [-7.777, -4.334, 20.903], [-14.012, -1.575, 20.903], [-14.746, -3.989, 20.903], [-15.479, -6.403, 20.903], [-7.41, -0.541, 23.274], [-9.244, 1.184, 23.274], [-9.978, -1.23, 23.274], [-10.711, -3.644, 23.274], [-11.445, -6.058, 23.274], [-12.178, -8.472, 23.274], [-11.078, 2.908, 23.274], [-11.812, 0.494, 23.274], [-12.545, -1.92, 23.274], [-13.279, -4.334, 23.274], [-14.012, -6.748, 23.274], [-8.144, -2.955, 23.274], [-8.878, -5.368, 23.274], [-9.611, -7.782, 23.274], [-15.846, -5.024, 23.274]]}, "notes_on_the_results": {"warnings": ["In every placing that PET-MAD tried, some atom left its layer, so this interface is not abrupt."]}, "run_times": ["search of a film's placings with PET-MAD (132 atoms): 160 s on 16 vCPUs (AMD EPYC).", "r²SCAN+rVV10 relaxation of a slab, 5 runs (60 to 132 atoms): 38 to 947 s each on 16 vCPUs (AMD EPYC, Intel Xeon).", "r²SCAN+rVV10 levels of a slab (132 atoms): 125 s on 16 vCPUs (Intel Xeon)."]}